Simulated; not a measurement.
{"formula": "MnBr2", "space_group": "R-3m", "property": "effective masses", "method": {"name": "r²SCAN+U+rVV10 without spin–orbit coupling or phonons, as the bare bands' conductivity masses, averaged over each edge's carriers at 300 K", "program": "The DFT code and BoltzTraP2 26.3.1", "known_error": "We have no test on magnets, whose masses depend strongly on the functional and the U."}, "notes": ["A carrier's mass is the harmonic mean over directions.", "The distance to the next band is the least at one k-point, among the states within 0.1 eV of the edge.", "Spin–orbit coupling splits a degenerate valence top, and can make the holes' density-of-states mass lighter.", "The moments are held in their order, which a real crystal may have lost at 300 K. Another order, even of nearly the same energy, can halve or double a heavy mass.", "Values are capped at 50 mₑ. A heavier mass is only rough, and the interpolation's noise can make it far too light.", "These masses can depend strongly on the U, and with the same U two codes differed by a quarter in one of our tests. Real carriers in such a crystal may hop as small polarons, which are left out.", "The remaining notes are on the crystal's structure and ground state.", "In our tests on five chlorides and bromides, the gap in r²SCAN with a U was up to 1.5 eV too narrow.", "r²SCAN+U+rVV10 can choose the wrong magnetic order, or give one to a crystal that really has none."], "structure": {"cell": {"a": 3.862, "c": 18.772}, "sites": [["Mn", "3a", 0, 0, 0], ["Br", "6c", 0, 0, 0.2525]], "relaxed_in": "r²SCAN+U+rVV10 (U = 1.7 eV on Mn)", "starting_structure": "a calculated one from the Materials Project"}, "values": {"electron_mass_mₑ": 1.6, "electron_masses_by_direction_mₑ": {"in the ab plane": 1.1, "along c": "over 50"}, "electron_density_of_states_mass_mₑ": 5.3, "effective_density_of_conduction_states_at_300_K_per_cm3": 3.1e+20, "distance_to_the_next_conduction_band_of_its_spin_eV": 0.81, "hole_mass_mₑ": 2.4, "hole_masses_by_direction_mₑ": {"in the ab plane": 1.6, "along c": "over 50"}, "hole_density_of_states_mass_mₑ": 4.9, "effective_density_of_valence_states_at_300_K_per_cm3": 2.7e+20, "distance_to_the_next_valence_band_of_its_spin_eV": 0.0}, "ground_state": {"method": "r²SCAN+U+rVV10", "program": "dft", "energy_above_hull_meV_per_atom": 0, "magnetic_order": "antiferromagnetic"}, "notes_on_the_results": {"notes": ["Electrons: 1.06 mₑ in the ab plane and 140 along c, with a harmonic mean of 1.59. Their density-of-states mass, with all bands and valleys, is 5.30 mₑ. At the edge's own wavevector, the next band of its spin lies 0.97 eV higher. Among the states within 0.1 eV of the edge, that vertical distance falls to about 0.81 eV.", "Holes: 1.57 mₑ in the ab plane and 1100 along c, with a harmonic mean of 2.35. Their density-of-states mass, with all bands and valleys, is 4.93 mₑ. Two bands of one spin meet at the edge.", "The magnetic cell is twice as large as the crystal's primitive cell. That folds the bands, so the next band can be the same one, brought from another wavevector."]}, "run_times": {"this_property": ["r²SCAN+U+rVV10 single point with band energies, 5 runs (6 atoms, 256 k-points, spin-polarised): from 7 s (bands at 49 k-points) to 16 s (bands at 320 k-points) on 16 vCPUs (AMD EPYC), summing to 63 s.", "BoltzTraP2, band interpolation and Boltzmann transport (6 atoms, 8 bands, 551 irreducible k-points): 9 s on 4 vCPUs (AMD EPYC).", "Together these used 17 vCPU-minutes."]}}